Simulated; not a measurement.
{"formula": "MnIrSn", "space_group": "F-43m", "property": "relaxed structure and ground state", "method": {"name": "r²SCAN", "program": "dft", "spin_orbit_shift_from": {"band gap": "r²SCAN+SOC", "formation energy": "r²SCAN+SOC"}, "in_general": "The crystal is relaxed with density functional theory in a plane-wave PAW code, using r²SCAN, a meta-GGA functional, with spin. DFT starts from a learned potential's guess (PET-MAD or PET-OMat) where that lies near the starting structure, and from the starting structure too where the guess goes far. A few collinear magnetic orders are tried wherever a moment survives, and the relaxation keeps the starting symmetry unless such an order lowers it. All this is at 0 K, for perfectly ordered crystals, without zero-point energy, spin–orbit coupling, a Hubbard U or long-range dispersion forces.", "caveats": ["Grey tin, the reference for Sn, really lies about 0.02 eV per atom below white tin, the metal (Mehl et al., arXiv:2010.07168), and r²SCAN makes that 0.13. So a metal's formation energy can be about 0.1 eV too high for each Sn atom, as our fit to measured intermetallics also finds, with a wide scatter. That changes its energy above competing phases only as far as elemental Sn is one of those competing phases.", "In our tests r²SCAN made most magnetic metals' net moments too large, a few by over half. A weak moment can be several times too large, and even a large one may not be real."]}, "notes": ["Grey tin, the reference for Sn, really lies about 0.02 eV per atom below white tin, the metal (Mehl et al., arXiv:2010.07168), and r²SCAN makes that 0.13. So a metal's formation energy can be about 0.1 eV too high for each Sn atom, as our fit to measured intermetallics also finds, with a wide scatter. That changes its energy above competing phases only as far as elemental Sn is one of those competing phases.", "In our tests r²SCAN made most magnetic metals' net moments too large, a few by over half. A weak moment can be several times too large, and even a large one may not be real."], "caution": "Some of these results are doubtful; see the notes after them.", "structure": {"cell": {"a": 6.136}, "sites": [["Mn", "4a", 0, 0, 0], ["Ir", "4c", 0.25, 0.25, 0.25], ["Sn", "4b", 0.5, 0.5, 0.5]], "relaxed_in": "r²SCAN", "starting_structure": "a calculated one from the Open Quantum Materials Database", "before_relaxation": {"space_group": "F-43m", "cell": {"a": 6.149}, "sites": [["Mn", "4a", 0, 0, 0], ["Ir", "4c", 0.25, 0.25, 0.25], ["Sn", "4b", 0.5, 0.5, 0.5]]}}, "values": {"volume_Å3_per_atom": 19.26, "density_g_per_cm3": 10.52, "formation_energy_eV_per_atom": -0.329, "cohesive_energy_eV_per_atom": 4.87, "band_gap_eV": 0.0, "formation_energy_with_spin_orbit_eV_per_atom": -0.314, "band_gap_with_spin_orbit_eV": 0.0, "magnetic_order": "antiferromagnetic", "net_spin_moment_μB_per_formula_unit": 0.0, "largest_atomic_spin_moment_μB": 3.9}, "notes_on_the_results": {"notes": ["Relaxed MnIrSn: space group F-43m, 3 atoms in the primitive cell, 19.26 Å³ per atom, 10.52 g/cm³", "Neighbours: Mn has 4 Ir at 2.66 Å and 6 Sn at 3.07 Å. Ir has 4 Sn at 2.66 Å and 4 Mn at 2.66 Å. Sn has 4 Ir at 2.66 Å and 6 Mn at 3.07 Å.", "Formation energy: −0.329 eV per atom, from antiferromagnetic δ-Mn (space group Im-3m, lower in r²SCAN than its usual form), fcc Ir (space group Fm-3m) and grey Sn (space group Fd-3m).", "Magnetism: antiferromagnetic, with no net moment. Spins are opposed in half of the Mn–Mn pairs at 4.34 Å and in all at 6.14 Å. The spins form alternating (111) layers, 3.5 Å apart. The moments within atomic spheres, whose radii are about 0.4 of each atom's shortest bond and so grow with it, are Mn ±3.90, Ir ±0.05 μB.", "This is the lowest state found from six collinear starts. On the structure relaxed from parallel spins, rougher runs with fewer k-points give the states these energies in meV per Mn, by the share of Mn–Mn pairs that are opposed: this order (half at 4.35 Å and all at 6.15 Å), −170; 2/3 at 4.35 Å and 1/3 at 6.15 Å, −160; 2/3 at 4.35 Å and none at 6.15 Å, −158; 7/12 at 4.35 Å and half at 6.15 Å, −141; parallel, 0. With each relaxed and with the full k-points, this state lies 175 meV per Mn below parallel spins. The list leaves out further states, from −94 up.", "This order shifts atoms by up to 0.04 Å, which is averaged out in the structure above.", "Band gap (r²SCAN): none, so it is a metal. The density of states at the Fermi level, averaged over about 0.1 eV, is 0.42 per eV per atom.", "In r²SCAN it is a metal with spin–orbit coupling and without it. The coupling raises the density of states at the Fermi level by 0.01 per eV per atom, to 0.43.", "Spin moments in μB with the coupling (and without it, on the same k-mesh), started from the ground state's own along c: Mn 3.90 (3.91). Orbital moments aren't counted.", "In r²SCAN the coupling raises the formation energy by 0.015 eV per atom, to −0.314."]}, "run_times": {"this_calculation": ["The learned potential PET-OMat, first guess at the structure, which DFT may not use (3 atoms): 10 s on 4 vCPUs (AMD EPYC).", "r²SCAN single point, 8 runs (spin-polarised): from 3 s (3 atoms, 6×6×6 k-mesh) to 59 s (12 atoms, 128 k-points, light settings) on 4 vCPUs, summing to 2.4 min.", "r²SCAN single point (12 atoms, 128 k-points, spin-polarised, light settings): 16 s on 16 vCPUs (Intel Xeon).", "r²SCAN relaxation (3 atoms, 9×9×9 k-mesh, spin-polarised, 4 steps): 6 s on 4 vCPUs (AMD EPYC).", "r²SCAN relaxation, 2 runs (spin-polarised): 11 s (6 atoms, 392 k-points, 5 steps) and 17 s (3 atoms, 15×15×15 k-mesh, 4 steps) on 16 vCPUs (Intel Xeon).", "r²SCAN single point with band energies (6 atoms, 864 k-points, bands at 213 k-points, spin-polarised): 14 s on 16 vCPUs (AMD EPYC).", "r²SCAN single point with density of states (6 atoms, 196 k-points, 1,568-point k-mesh for the density of states, spin-polarised): 9 s on 16 vCPUs (AMD EPYC).", "r²SCAN+SOC single point with density of states (6 atoms, 196 k-points, 1,568-point k-mesh for the density of states): 2.4 min on 16 vCPUs (Intel Xeon).", "Together these used 67 vCPU-minutes."]}}